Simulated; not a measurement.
{"formula": "FrYbCuS3", "space_group": "Cmcm", "property": "electric field gradients and quadrupole couplings", "method": {"name": "r²SCAN+rVV10", "program": "dft", "known_error": "In our tests on 74 crystals, none a known magnet or with a U, 83 quadrupole couplings lay typically 10% from the measured ones, but small ones can be far off, and in four salts with nearly degenerate d orbitals Fe's Mössbauer splittings were mostly 1.6 to 3 times too large."}, "notes": ["The gradients are for atoms at rest. Vzz is the tensor's principal value of largest size. A coupling is the size of eQVzz/h, for the isotope's tabulated quadrupole moment Q (Stone, IAEA, INDC(NDS)-0833, 2021). A site's number counts its element's sites in the structure's order.", "Spin–orbit coupling is left out, which can move the gradients at and beside Yb. In our tests it moved some heavy elements' by next to nothing, and Bi's in Bi₂Se₃ by over half.", "We haven't compared a gradient at Fr with measurement, so the known error doesn't cover it.", "The gradients are those of the magnetic state, whose order, uneven filling of the orbitals or slight distortion can give a site a gradient or an asymmetry that the structure's symmetry forbids. Where it makes a site's atoms differ, the largest is given. An NQR line leaves out the hyperfine field of that order, which would split it.", "The remaining notes are on the crystal's structure and ground state.", "Nearly all the compounds of Fr from which the hull is built are copies of like elements' compounds, so a missing competing phase is likelier than usual.", "r²SCAN binds trivalent Yb too weakly, by about 0.6 eV for each Yb atom beyond its usual error, and divalent YbCl₂ by 0.4, in our tests against measurement. It also puts Yb's filled 4f levels too high, which narrows the gap of a compound of divalent Yb or closes it.", "r²SCAN+rVV10 can give a metal moments that are too large, or that the real one lacks, and can choose the wrong order."], "caution": "Some of these results are doubtful; see the notes after them.", "structure": {"cell": {"a": 3.918, "b": 15.3, "c": 10.401}, "sites": [["Fr", "4c", 0, 0.2649, 0.25], ["Yb", "4a", 0, 0, 0], ["Cu", "4c", 0, 0.545, 0.25], ["S", "4c", 0, 0.9621, 0.25], ["S", "8f", 0, 0.3855, 0.5582]], "relaxed_in": "r²SCAN+rVV10", "starting_structure": "a guess, made by putting other elements into another crystal's structure, with its cell estimated from like compounds, by learned potentials and a fit to DFT's volumes"}, "values": {"sites": {"Fr": {"Vzz_1e21_V_per_m2": 20.1, "asymmetry": 0.43}, "Yb": {"Vzz_1e21_V_per_m2": null}, "Cu": {"Vzz_1e21_V_per_m2": -3.14, "asymmetry": 0.33, "Vzz_axis": "along b", "isotope": "63Cu", "quadrupole_coupling_size_MHz": 16.7, "highest_NQR_line_MHz": 8.5}, "S1": {"Vzz_1e21_V_per_m2": -6.56, "asymmetry": 0.48, "isotope": "33S", "quadrupole_coupling_size_MHz": 11.0, "highest_NQR_line_MHz": 5.71}, "S2": {"Vzz_1e21_V_per_m2": 5.65, "asymmetry": 0.08, "isotope": "33S", "quadrupole_coupling_size_MHz": 9.49, "highest_NQR_line_MHz": 4.75}}}, "ground_state": {"method": "r²SCAN+rVV10", "program": "dft", "energy_above_hull_meV_per_atom": 18, "magnetic_order": "antiferromagnetic", "kind_of_order_is_decided_in_this_method": false}, "notes_on_the_results": {"notes": ["In 10²¹ V/m², Vzz comes out as +4.97 (asymmetry 0.02) at Yb. That isn't given as a value, since the f shell may be partly filled, and this calculation can't be relied on for which of its orbitals are filled.", "By Löwdin's projections, Cu's d orbitals hold 9.56 electrons, and dxy + dx²−y² − (dxz + dyz)/2 − dz² is −0.15, with z along the axis of Vzz. These counts move charge from anions to cations, so they compare only between sites with like neighbours, and to about 0.03 electron. A positive imbalance makes Vzz more positive, but uneven p orbitals, which aren't counted, often outweigh it.", "At Fr, S1 and S2, a coarser mesh of k-points may change the gradient by up to a quarter, or by 0.04 × 10²¹ V/m² where it is small.", "The remaining notes are on the crystal's structure and ground state.", "The magnetic order is undecided, since the lowest states are too close to rank with confidence.", "With an open 4f shell on Yb, the crystal may really have a gap: in our tests r²SCAN left none in NaYbS₂, to which HSE06 gave 2.2 eV.", "Spin–orbit coupling takes the ground state's density of states at the Fermi level from 0.50 to 0.62 per eV per atom."]}, "run_times": {"this_property": ["r²SCAN+rVV10 single point with electric field gradients, 2 runs (24 atoms, spin-polarised): 2.6 min (168 k-points) and 3.9 min (288 k-points) on 16 vCPUs (Intel Xeon).", "r²SCAN+rVV10 single point (24 atoms, 160 k-points, spin-polarised): 4.9 min on 16 vCPUs (Intel Xeon).", "Together these used 3.0 vCPU-hours."]}}